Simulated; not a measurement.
{"formula": "Sr2CaInN", "space_group": "P4/mmm", "property": "relaxed structure and formation energy", "method": {"name": "r²SCAN+rVV10", "program": "dft"}, "notes": ["A learned potential took the relaxation's first steps, and DFT finished it. No distortion of lower symmetry was looked for, except any that an order of spins or orbitals brings, so the crystal may be unstable against one.", "The hull is built from a list of measured and predicted phases of these elements, in the same method. Most of those were relaxed by a learned potential and then loosely by DFT, which in a few left the potential's cell as it was.", "The states at the Fermi level are averaged over about 0.1 eV.", "Our list of phases has no other structure of this formula, so none was compared.", "r²SCAN+rVV10 can give a metal moments that are too large, or that the real one lacks, and can choose the wrong order."], "values": {"formation_energy_eV_per_atom": -0.687, "energy_above_hull_meV_per_atom": 61, "cohesive_energy_eV_per_atom": 3.4, "band_gap_eV": 0.0, "states_at_fermi_level_per_eV_per_atom": 0.46, "unenhanced_sommerfeld_coefficient_mJ_per_K2_per_mol_of_atoms": 1.09, "density_g_per_cm3": 4.19, "volume_Å3_per_atom": 27.26, "magnetic_order": "antiferromagnetic", "kind_of_order_is_decided_in_this_method": true, "net_moment_μB_per_formula_unit": 0.0, "dimensions_of_bonding": 3, "is_polar": false, "nearest_neighbours_Å": {"Ca–N": 2.42, "Sr–N": 2.65, "Sr–In": 3.59}, "neighbours": {"Sr": "2 N at 2.65 Å (180° apart), 4 Ca at 3.59 Å and 4 In at 3.59 Å", "Ca": "2 N at 2.42 Å (180° apart), 8 Sr at 3.59 Å and 4 In at 3.75 Å", "In": "8 Sr at 3.59 Å and 4 Ca at 3.75 Å [cuboctahedron]", "N": "2 Ca at 2.42 Å and 4 Sr at 2.65 Å [NCa₂Sr₄ octahedron]"}, "shortest_distances_of_other_pairs_Å": {"Sr–Sr": 3.75}, "lowest_mixture_of_other_formulas": [{"formula": "Sr4In2N", "space_group": "I4_1/amd", "share_of_atoms": 0.7, "formation_energy_eV_per_atom": -0.67, "structure_is_from": "the Materials Project"}, {"formula": "Ca2N", "space_group": "R-3m", "share_of_atoms": 0.3, "formation_energy_eV_per_atom": -0.931, "structure_is_from": "the Materials Project"}], "energy_above_that_mixture_meV_per_atom": 61}, "structure": {"cell": {"a": 5.301, "c": 4.85}, "sites": [["Sr", "2e", 0, 0.5, 0.5], ["Ca", "1a", 0, 0, 0], ["In", "1c", 0.5, 0.5, 0], ["N", "1b", 0, 0, 0.5]], "relaxed_in": "r²SCAN+rVV10", "before_relaxation": {"source": "a calculated one from the Alexandria database", "space_group": "P4/mmm", "cell": {"a": 5.382, "c": 4.865}, "sites": [["Sr", "2e", 0, 0.5, 0.5], ["Ca", "1a", 0, 0, 0], ["In", "1c", 0.5, 0.5, 0], ["N", "1b", 0, 0, 0.5]]}}, "notes_on_the_results": {"notes": ["The formation energy is relative to fcc Sr (ferromagnetic in r²SCAN+rVV10, unlike the real metal; the moments lower that metal by about 8 meV per Sr atom), fcc Ca, fcc In and N₂ molecules."], "on_the_method": {"known_error": "On compounds with a large volume per atom in our tests, it missed measured formation enthalpies by 0.06 eV per atom and volumes by 1.7% on average. Its competing phases and elements may have used any of our builds. Put on one zero, their energies agreed within 0.13 meV per atom in nine of ten, but about one magnetic run in fifty ended in another state."}}, "run_times": {"relaxation_and_ground_state": ["The learned potential PET-MAD, first guess at the structure, which DFT may not use (5 atoms): 11 s on 4 vCPUs (AMD EPYC).", "r²SCAN+rVV10 single point, 8 runs: from 5 s (5 atoms, 250 k-points, light settings) to 17 s (5 atoms, 640 k-points, spin-polarised) on 4 vCPUs (Intel Xeon), summing to 86 s.", "r²SCAN+rVV10 single point, 3 runs (10 atoms, spin-polarised): from 8 s (128 k-points, light settings) to 16 s (384 k-points) on 16 vCPUs (AMD EPYC), summing to 33 s.", "r²SCAN+rVV10 relaxation (5 atoms, 288 k-points, spin-polarised, 5 steps): 10 s on 16 vCPUs (AMD EPYC).", "r²SCAN+rVV10 single point with band energies (10 atoms, 384 k-points, bands at 108 k-points, spin-polarised): 16 s on 16 vCPUs (AMD EPYC).", "Together these used 22 vCPU-minutes."]}}